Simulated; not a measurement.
{"formula": "MgZnTe2", "space_group": "Cm", "property": "large polarons", "method": {"name": "r²SCAN+rVV10, by Fröhlich's model and Feynman's solution of it, from the band masses, the Born charges and the vibrations at Γ, with the response to a field in r²SCAN", "program": "dft", "known_error": "In our tests on six simple semiconductors and halides, the electrons' coupling lay within 20% of the value that follows from measurements in five (listed by Devreese, arXiv:cond-mat/0004497) and was half of it in CuCl (whose measured phonon we took from memory), and holes, edges of d or f bands and compounds of Pb, Bi or Po weren't tested."}, "notes": ["Spin–orbit coupling is left out. Where an edge is made of the levels of Te, other than s levels, it can change that carrier's mass severalfold, and the other values change with the mass.", "Masses are in electron masses, at the polar phonons' energy from each band edge, and α is the Fröhlich coupling. The model leaves out short-range forces, which can trap a carrier whatever its α.", "The remaining notes are on the crystal's structure and ground state.", "The gap in r²SCAN+rVV10 is typically 20 to 30% too narrow, by our tests.", "With spin–orbit coupling a gap in r²SCAN+rVV10 is usually too narrow, so it needn't be nearer the real one than the gap without."], "caution": "The crystal's structure or ground state is in some doubt; see the notes after the results.", "structure": {"cell": {"a": 16.352, "b": 4.411, "c": 7.682, "beta": 117.47}, "sites": [["Mg", "2a", 0, 0, 0], ["Mg", "2a", 0.2435, 0, 0.9087], ["Zn", "2a", 0.4933, 0, 0.4899], ["Zn", "2a", 0.7493, 0, 0.4176], ["Te", "2a", 0.0528, 0, 0.7055], ["Te", "2a", 0.3096, 0, 0.3157], ["Te", "2a", 0.5658, 0, 0.2431], ["Te", "2a", 0.8096, 0, 0.8002]], "relaxed_in": "r²SCAN+rVV10", "starting_structure": "a calculated one from the Alexandria database"}, "values": {"electron_frohlich_coupling": 0.424, "electron_polaron_binding_meV": 12, "electron_polaron_mass_m_e": 0.2, "hole_frohlich_coupling": 0.874, "hole_polaron_binding_meV": 26, "hole_polaron_mass_m_e": 1.0, "mean_longitudinal_polar_phonon_meV": 29}, "ground_state": {"method": "r²SCAN+rVV10", "program": "dft", "energy_above_hull_meV_per_atom": 23, "magnetic_order": "none"}, "notes_on_the_results": {"notes": ["ε∞ is 6.22 and ε₀ is 8.72, and 1/ε∞ − 1/ε₀, as a mean over directions, is 0.0461. The longitudinal polar modes that screen most lie between 22 and 37 meV.", "Electrons, at Γ: the conductivity mass is 0.18, and α uses ⟨√m⟩² = 0.18. Summed over the polar modes, α is 0.42, and with a mean phonon of 29 meV the length √(ħ/2mω) is 27.0 Å. The polaron is bound by 12.5 meV, and its mass is 0.20.", "Holes, at Γ: the conductivity mass is 0.86, and α uses ⟨√m⟩² = 0.76, over 2 bands. Summed over the polar modes, α is 0.87, and with a mean phonon of 29 meV the length √(ħ/2mω) is 13.1 Å. The polaron is bound by 26.0 meV, and its mass is 1.0. With the band's anisotropy, the coupling adds to the polaron's mass, to first order, as α = 1.04 would in a round band. By direction and band, the masses run from about 0.16 to 1.7 or more, so one mass stands for them only roughly.", "Each band within 0.12 eV of an edge is calculated out to 0.4 Å⁻¹ from it, and interpolated smoothly between the calculated directions. The conductivity mass is from the carriers' mean squared speed in those bands, by Boltzmann's weights. Their kT is set to two fifths of the phonons' energy, so that a parabolic band's current would be carried at that energy.", "For the coupling and the range of masses, a band is taken as a parabola in each direction, which understates α and the polaron's mass where it flattens further out. Where it doesn't reach the phonons' energy, the parabola is fitted where it comes nearest to that, and is rough. In the coupling, a split-off band counts by its Boltzmann factor at 300 K, or is left out if it's over 0.04 eV away and flat in some direction. A polaron's mass is the conductivity mass times the factor that Feynman's whole solution gives for the ellipsoid that best fits its band.", "The remaining notes are on the crystal's structure and ground state.", "Another structure of this formula, one from Alexandria in space group I-42d, lies 7 meV per atom below the crystal."]}, "run_times": {"this_property": ["r²SCAN+rVV10 finite-difference Γ-point phonons with their ground state (8 atoms, 60 k-points): 2.0 min on 16 vCPUs (Intel Xeon).", "r²SCAN DFPT permittivity and Born charges with their ground state (8 atoms, 60 k-points, 270-point k-mesh for the density and further k-points of its own for the field's response): 78 s on 16 vCPUs (AMD EPYC).", "r²SCAN+rVV10 single point with band energies (8 atoms, 45 k-points, bands at 105 k-points): 14 s on 16 vCPUs (Intel Xeon).", "Together these used 57 vCPU-minutes."]}}